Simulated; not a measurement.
{"formula": "Bi2TeI", "space_group": "R-3m", "property": "Seebeck coefficient against doping and temperature", "of": {"carriers": "electrons"}, "method": {"name": "Boltzmann equation at a constant relaxation time, on r²SCAN's bands with spin–orbit coupling and without rVV10", "program": "The DFT code and BoltzTraP2 26.3.1", "known_error": "In our tests on six undoped semimetals at 300 K, it had the wrong sign in four, and missed the measured coefficients by 9 to 177 μV/K. In later tests with the DFT code on ScAs and WSi₂, whose bands overlap by over 1 eV, it had the right signs, and missed their small coefficients by up to 7 μV/K. In our tests on 18 doped crystals with gaps under 1 eV in r²SCAN, it missed 76 measured coefficients by 24 μV/K in the median, and nine in ten by under 100. Our checks add no k-points between the lines that a note describes, so a value can occasionally be off by several times what they show, above all where many bands cross near an edge, as in a supercell."}, "notes": ["Each mass is that of one parabolic band with as many electrons and the same conductivity or Seebeck coefficient. Those are of the electrons alone, and count the undoped crystal's own among them.", "While one sign of carrier conducts, the coefficient depends on how the relaxation time changes with energy, and not on its length. The second set of values has scattering in proportion to the density of states, which in doped crystals missed measurements by more, nearly always falling short, and sometimes had the wrong sign. Among undoped semimetals it had the measured sign in CoSi, NbP, NbAs, TaAs and ScAs, but on r²SCAN's bands not in Fe₂VAl.", "Doping only moves the Fermi level in the static crystal's bands, which is crude at 10²¹ per cm³. Phonon drag and polarons are left out, and whether the crystal can be so doped or so heated isn't calculated.", "The remaining notes are on the crystal's structure and ground state.", "Without spin–orbit coupling, the gap in r²SCAN+rVV10 of a compound of Pb, Bi or Po can be far wider than the real one, as it is in PbTe and Bi₂Te₃.", "With spin–orbit coupling a gap in r²SCAN+rVV10 is usually too narrow, so it needn't be nearer the real one than the gap without."], "caution": "Some of these results are doubtful; see the notes after them.", "values": {"net_doping_per_cm3": [1e+18, 1e+19, 1e+20, 1e+21], "seebeck_coefficient_microvolt_per_K": {"300 K": [-9, -15, -52, -9], "600 K": [-5, -7, -27, -30], "900 K": [-4, -5, -18, -49]}, "seebeck_coefficient_with_scattering_by_density_of_states_microvolt_per_K": {"300 K": [-70, -72, -68, -13], "600 K": [-41, -42, -41, 0], "900 K": [-18, -18, -21, 2]}, "seebeck_coefficient_by_axis_microvolt_per_K": {"a": {"300 K": [-16, -22, -54, -10], "600 K": [-5, -7, -26, -30], "900 K": [0, -1, -13, -47]}, "c": {"300 K": [124, 125, 58, 0], "600 K": [-12, -16, -61, -39], "900 K": [-77, -78, -92, -72]}}, "conductivity_over_relaxation_time_1e18_per_ohm_m_s": {"300 K": [7.5, 7.5, 9.5, 23], "600 K": [12, 12, 12, 23], "900 K": [14, 14, 15, 23]}, "conductivity_over_relaxation_time_by_axis_1e18_per_ohm_m_s": {"a": {"300 K": [11, 11, 14, 31], "600 K": [17, 17, 18, 31], "900 K": [21, 21, 21, 32]}, "c": {"300 K": [1.1, 1.1, 0.62, 6.8], "600 K": [1.6, 1.6, 1.7, 7.0], "900 K": [2.3, 2.3, 2.5, 6.8]}}, "undoped_seebeck_coefficient_microvolt_per_K": {"300 K": -8, "600 K": -5, "900 K": -4}, "undoped_seebeck_coefficient_with_scattering_by_density_of_states_microvolt_per_K": {"300 K": -69, "600 K": -41, "900 K": -18}, "undoped_seebeck_coefficient_by_axis_microvolt_per_K": {"a": {"300 K": -15, "600 K": -5, "900 K": 0}, "c": {"300 K": 124, "600 K": -11, "900 K": -77}}, "undoped_conductivity_over_relaxation_time_1e18_per_ohm_m_s": {"300 K": 7.5, "600 K": 12, "900 K": 14}, "undoped_conductivity_over_relaxation_time_by_axis_1e18_per_ohm_m_s": {"a": {"300 K": 11, "600 K": 17, "900 K": 21}, "c": {"300 K": 1.1, "600 K": 1.6, "900 K": 2.3}}, "undoped_carriers_of_each_sign_per_cm3": {"300 K": 5.4e+19, "600 K": 1.2e+20, "900 K": 2e+20}, "fermi_level_above_the_conduction_band_bottom_eV": {"300 K": [0.01, 0.01, 0.04, 0.3], "600 K": [0.02, 0.02, 0.05, 0.3], "900 K": [0.03, 0.03, 0.06, 0.28]}, "conductivity_mass_in_electron_masses": {"300 K": [0.35, 0.35, 0.38, 1.2], "600 K": [0.49, 0.49, 0.53, 1.2], "900 K": [0.66, 0.66, 0.69, 1.2]}, "seebeck_mass_in_electron_masses": {"300 K": [0.98, 0.97, 0.79, 0.3], "600 K": [0.69, 0.69, 0.65, 0.52], "900 K": [0.64, 0.64, 0.63, 0.64]}, "highest_power_factor_over_relaxation_time_1e10_W_per_m_K2_s": {"300 K": 2.7, "600 K": 2.8, "900 K": 5.7}, "doping_at_that_power_factor_per_cm3": {"300 K": 1e+20, "600 K": 4e+20, "900 K": 1e+21}, "seebeck_coefficient_at_that_power_factor_microvolt_per_K": {"300 K": -51, "600 K": -42, "900 K": -49}, "overlap_of_these_bands_eV": 0.03}, "structure": {"cell": {"a": 4.374, "c": 55.272}, "sites": [["Bi", "6c", 0, 0, 0.0585], ["Bi", "6c", 0, 0, 0.1818], ["Te", "6c", 0, 0, 0.3055], ["I", "6c", 0, 0, 0.4296]], "relaxed_in": "r²SCAN+rVV10", "starting_structure": "a calculated one from the Materials Project"}, "ground_state": {"method": "r²SCAN+rVV10", "program": "dft", "energy_above_hull_meV_per_atom": 20, "magnetic_order": "none"}, "notes_on_the_results": {"notes": ["The undoped crystal's own electrons and holes change the coefficient by 10 μV/K or more up to 10²⁰ per cm³ at 300 K, up to 10²⁰ at 600 K and up to 10²⁰ at 900 K, and the second set's often at heavier doping and lower temperature too. Those values hang on the overlap, and on giving electrons and holes the same relaxation time. r²SCAN can close a real gap. HSE06 gives these bands no gap.", "The bands have an overlap of 0.03 eV, against a gap of 0.16 eV without spin–orbit coupling. A narrow gap or an overlap can change much with the method, and these results with it.", "The sums count the calculated bands' states within 1.2 eV of the band edges, with BoltzTraP2's limit on the Fermi function's argument (fd._FD_XMAX) set to 60. For the second set, our script finds the mean squared velocity at each energy in bins of 0.005 meV, on up to eight randomly shifted k-meshes.", "BoltzTraP2 interpolated the bands from 1,462 k-points that symmetry leaves distinct, and misses further points near the edges by about 1 meV. The crystal's lattice planes lie up to 18.4 Å apart, so each k-point near a band edge was put on a line of 16 across the zone, at right angles to those planes. As a check, the sums were repeated with lines of half as many, and with a Fourier series that is smoother from one line to the next, and on a coarser mesh of the interpolated bands, each time with other random shifts. That changes the given tables of Seebeck coefficients and conductivities by 3% or less, with a coefficient's size taken as at least 86 μV/K and at most 500.", "The undoped values hang on the overlap, and the coefficient above all on the assumption that electrons and holes have the same relaxation time.", "The values without an axis are for grains of all orientations side by side. It can conduct under 5% as well along c as it does at best, so the coefficient there is of little use, and a few carriers of the other sign can set it.", "The highest power factor is sought among the dopings of 10¹⁷ to 10²¹ per cm³ that give the coefficient the carriers' own sign, and leave the Fermi level within 0.5 eV of the overlap. At 900 K it is still rising at one of those limits. At 300, 600 and 900 K its coefficient is under 100 μV/K in size, so the carriers' own conduction of heat would leave a poor thermoelectric.", "The remaining notes are on the crystal's structure and ground state.", "Spin–orbit coupling takes the ground state's density of states at the Fermi level from 0.00 to 0.11 per eV per atom."]}, "run_times": {"this_property": ["r²SCAN single point, 2 runs (8 atoms): 9 s (169 k-points) and 11 s (49 k-points) on 4 vCPUs (AMD EPYC).", "r²SCAN single point with band energies, 3 runs (8 atoms, 100 k-points): from 10 s (bands at 17 k-points) to 32 s (bands at 56 k-points) on 4 vCPUs (AMD EPYC), summing to 53 s.", "r²SCAN+SOC single point with band energies, 4 runs (8 atoms, 100 k-points): from 17 s (bands at 21 k-points) to 46 s (bands at 134 k-points) on 16 vCPUs (AMD EPYC), summing to 2.3 min.", "r²SCAN+SOC single point with band energies, 5 runs (8 atoms, 100 k-points): from 76 s to 4.1 min (both of those: bands at 233 k-points) on 16 vCPUs (Intel Xeon), summing to 12 min.", "BoltzTraP2, band interpolation and Boltzmann transport, 4 runs (8 atoms, 7 bands): from 29 s (738 irreducible k-points) to 58 s (1,462 irreducible k-points) on 4 vCPUs (AMD EPYC), summing to 2.7 min.", "Together these used 4.2 vCPU-hours."]}}